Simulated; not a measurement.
{"formula": "ScCoCuGa", "space_group": "F-43m", "property": "altermagnetism and spin splitting", "method": {"name": "r²SCAN", "program": "dft", "known_error": "Its classing of a given order agreed with a second analysis for all 137 antiferromagnets in our tests, so it is as sure as the calculated order and structure."}, "notes": ["The remaining notes are on the crystal's structure and ground state.", "r²SCAN puts the magnetic metals Cr, Fe and Co too low in energy beside many of their compounds, so one that has been made can seem unstable, most of all where that element is among its competing phases.", "r²SCAN can give a metal moments that are too large, or that the real one lacks, and can choose the wrong order."], "structure": {"cell": {"a": 6.107}, "sites": [["Sc", "4a", 0, 0, 0], ["Co", "4c", 0.25, 0.25, 0.25], ["Cu", "4d", 0.75, 0.75, 0.75], ["Ga", "4b", 0.5, 0.5, 0.5]], "relaxed_in": "r²SCAN", "starting_structure": "a calculated one from the Open Quantum Materials Database"}, "values": {"is_altermagnet": false, "largest_spin_moment_within_a_sphere_μB": 1.62}, "ground_state": {"method": "r²SCAN", "program": "dft", "energy_above_hull_meV_per_atom": 72, "magnetic_order": "antiferromagnetic"}, "notes_on_the_results": {"notes": ["In the calculated order, spins are opposed in 2/3 of the Co–Co pairs at 4.32 Å and in none at 6.11 Å. The real crystal's pattern can be another.", "It isn't an altermagnet, since a translation takes one spin's atoms to the other's, which makes the two spins' bands the same at every k-point. None of the orders that were searched is one."]}}